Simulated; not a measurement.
{"formula": "MnAlGe", "space_group": "P4/nmm", "property": "shifts of the vibrations at Γ with pressure", "method": {"name": "harmonic modes at Γ, from force constants by displacements in r²SCAN, in cells with 2% less and more volume, with the shape and atoms relaxed, in the same magnetic order", "program": "The DFT code, with our own scripts for the modes and their slopes", "known_error": "In our only test on a metal, Sb, the slope was nearly twice the measured one, while in 14 insulators without moments, half of 62 measured slopes, all under 10 cm⁻¹ per GPa, were met within 0.4."}, "notes": ["A Grüneisen parameter is −d ln ν/d ln V, and a slope is that times the frequency over the bulk modulus, both at zero pressure and 0 K.", "In our tests, two codes' Grüneisen parameters differed by up to 0.15 for lines above 170 cm⁻¹, and mostly by up to 0.4 for those from 90 to 150, and none under 90 was compared. For a line near 90 cm⁻¹ that pressure softens fast, they were −5.9 and −4.4.", "The k-points can move a metal's low modes far: in our tests a denser mesh raised one by half in one metal, and made a large imaginary one real in another.", "The remaining notes are on the crystal's structure and ground state.", "r²SCAN can give a metal moments that are too large, or that the real one lacks, and can choose the wrong order."], "caution": "Some of these results are doubtful; see the notes after them.", "values": {"highest_mode_slope_cm-1_per_GPa": null, "highest_mode_gruneisen_parameter": null, "least_gruneisen_parameter_of_modes_from_50_cm-1": null, "modes": [{"frequency_cm-1": 123, "symmetry": "Eg", "allowed_in": "Raman", "gruneisen_parameter": 1.1, "slope_cm-1_per_GPa": 1.2, "kinetic_energy_and_motion": "Ge 77%, Al 22%"}, {"frequency_cm-1": 178, "symmetry": "A1g", "allowed_in": "Raman", "gruneisen_parameter": 1.12, "slope_cm-1_per_GPa": 1.8, "kinetic_energy_and_motion": "Ge 81%, Al 19%"}, {"frequency_cm-1": 197, "symmetry": "Eu", "allowed_in": "infrared", "gruneisen_parameter": 1.7, "slope_cm-1_per_GPa": 3.1, "kinetic_energy_and_motion": "Mn 62%, Ge 35%; stretches Mn–Ge"}, {"frequency_cm-1": 225, "symmetry": "Eg", "allowed_in": "Raman", "gruneisen_parameter": 2.11, "slope_cm-1_per_GPa": 4.3, "kinetic_energy_and_motion": "Al 46%, Mn 45%; stretches Al–Ge"}, {"frequency_cm-1": 249, "symmetry": "B1g", "allowed_in": "Raman", "gruneisen_parameter": 1.51, "slope_cm-1_per_GPa": 3.5, "kinetic_energy_and_motion": "Mn 100%; stretches Mn–Ge"}, {"frequency_cm-1": 259, "symmetry": "Eu", "allowed_in": "infrared", "gruneisen_parameter": 1.86, "slope_cm-1_per_GPa": 4.4, "kinetic_energy_and_motion": "Al 80%, Ge 18%; stretches Al–Ge"}, {"frequency_cm-1": 275, "symmetry": "A2u", "allowed_in": "infrared", "gruneisen_parameter": 1.55, "slope_cm-1_per_GPa": 3.9, "kinetic_energy_and_motion": "Mn 57%, Ge 43%; stretches Mn–Ge"}, {"frequency_cm-1": 307, "symmetry": "Eg", "allowed_in": "Raman", "gruneisen_parameter": 1.82, "slope_cm-1_per_GPa": 5.1, "kinetic_energy_and_motion": "Mn 54%, Al 32%; stretches Al–Ge and Mn–Ge"}, {"frequency_cm-1": 339, "symmetry": "A2u", "allowed_in": "infrared", "gruneisen_parameter": 1.44, "slope_cm-1_per_GPa": 4.5, "kinetic_energy_and_motion": "Al 83%; stretches Al–Ge"}, {"frequency_cm-1": 347, "symmetry": "A1g", "allowed_in": "Raman", "gruneisen_parameter": null, "slope_cm-1_per_GPa": null, "kinetic_energy_and_motion": "Al 81%, Ge 19%; stretches Al–Ge"}], "bulk_modulus_GPa": 109, "percent_change_of_axes_for_1_percent_of_volume": {"a": 0.38, "c": 0.25}}, "structure": {"origin_choice": 2, "cell": {"a": 3.859, "c": 5.981}, "sites": [["Mn", "2a", 0.75, 0.25, 0], ["Al", "2c", 0.25, 0.25, 0.2997], ["Ge", "2c", 0.25, 0.25, 0.7182]], "relaxed_in": "r²SCAN", "starting_structure": "a measured one from the Crystallography Open Database"}, "ground_state": {"method": "r²SCAN", "program": "dft", "energy_above_hull_meV_per_atom": 20, "magnetic_order": "ferromagnetic"}, "notes_on_the_results": {"notes": ["The line at 347 cm⁻¹ moves too unevenly on the two sides to have a single slope. Squeezing and stretching give Grüneisen parameters of 0.57 and 1.49. Any other figure for such a line is the mean of the two sides', and counts as no value.", "If it's really a metal, free electrons largely hide the infrared lines.", "A separate calculation of its harmonic spectrum, by frozen waves, found no imaginary mode at its own wavevectors."]}, "run_times": {"this_property": ["r²SCAN relaxation in a fixed cell, 5 runs (6 atoms, 972 k-points, spin-polarised): from 9 s to 11 s (both of those: 3 steps) on 16 vCPUs (AMD EPYC), summing to 50 s.", "r²SCAN finite-difference Γ-point phonons with their ground state, 3 runs (6 atoms, 972 k-points, spin-polarised): 98 s to 2.2 min each on 16 vCPUs (AMD EPYC), summing to 5.8 min.", "Together these used 1.8 vCPU-hours."]}}